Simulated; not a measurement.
{"formula": "KBH4", "space_group": "P4_2/nmc", "property": "dielectric response", "method": {"name": "r²SCAN perturbation theory, at 0 K", "program": "dft", "known_error": "In our tests against measurements, in r²SCAN, electronic permittivities of main-group and closed-shell compounds were typically 4% too high (65 crystals), and static ones under 20 were 4% off (85, mostly measured at room temperature)."}, "notes": ["The indices and the reflectance, at normal incidence, hold well below the gap and above the vibrations, and the polarisability is by Clausius and Mossotti's relation. A single permittivity is a mean over directions, and the single index and the reflectance follow from the mean electronic permittivity. The principal indices are listed lowest first, and the birefringence is their spread.", "Tensors have x along a and y in the plane of a and b, and a Born tensor is that of the atom at its site's listed position, with a row for each direction of the field.", "The listed frequencies are harmonic, at Γ and transverse, with each degenerate set given once. Stability away from Γ wasn't calculated.", "The remaining notes are on the crystal's structure and ground state.", "The gap in r²SCAN is typically 20 to 30% too narrow, by our tests."], "structure": {"origin_choice": 2, "cell": {"a": 4.676, "c": 6.555}, "sites": [["K", "2a", 0.75, 0.25, 0.75], ["B", "2b", 0.75, 0.25, 0.25], ["H", "8g", 0.25, 0.5362, 0.6423]], "relaxed_in": "r²SCAN", "starting_structure": "a measured one, of the deuterated compound, from the Crystallography Open Database"}, "values": {"static_permittivity": 4.45, "electronic_permittivity": 2.28, "ionic_permittivity": 2.17, "refractive_index": 1.51, "principal_refractive_indices": [1.505, 1.512, 1.512], "birefringence": 0.006, "reflectance_below_the_gap": 0.041, "electronic_polarisability_Å3_per_formula_unit": 5.12, "static_permittivity_tensor": [[4.56, 0, 0], [0, 4.56, 0], [0, 0, 4.23]], "electronic_permittivity_tensor": [[2.29, 0, 0], [0, 2.29, 0], [0, 0, 2.27]], "born_charges_e": [{"site": "K", "mean": 1.12, "tensor": [[1.11, 0, 0], [0, 1.11, 0], [0, 0, 1.12]]}, {"site": "B", "mean": 0.27, "tensor": [[0.28, 0, 0], [0, 0.28, 0], [0, 0, 0.24]]}, {"site": "H", "mean": -0.35, "tensor": [[-0.2, 0, 0], [0, -0.5, -0.22], [0, -0.21, -0.34]]}], "infrared_active_frequencies_cm-1": [187, 202, 340, 1128, 1135, 2361, 2378], "permittivity_that_each_adds": [1.45, 0.62, 0.0, 0.02, 0.01, 0.04, 0.02], "other_optical_frequencies_cm-1": [76, 120, 192, 219, 330, 367, 378, 1133, 1139, 1260, 1262, 1265, 1265, 2350, 2351, 2377, 2403], "highest_polar_longitudinal_frequency_cm-1": 2410}, "measured": ["Measured on KBH4 (Fm-3m): highest zone-centre phonon 2312 cm⁻¹ (powder, 295 K, Raman).", "Measured on KBH4 (rock salt type, face-centred cubic, Fm-3m): highest zone-centre phonon 2305 cm⁻¹ (powder, Raman spectroscopy).", "Measured on KBH4 (Fm-3m): refractive index 1.49 (at 589 nm).", "Measured on KBH4 (Fm-3m): refractive index 1.494."], "ground_state": {"method": "r²SCAN", "program": "dft", "energy_above_hull_meV_per_atom": 0, "magnetic_order": "none"}, "notes_on_the_results": {"notes": ["Of the 2.17 that the ions add to the mean permittivity, 1.45 comes from the vibration at 187 cm⁻¹ (kinetic energy 54% B, 27% K and 18% H) and 0.62 from that at 202 cm⁻¹ (55% B, 27% K and 18% H). The polar vibrations' mean frequency, weighted by what each adds and taken over inverse squares, is 196 cm⁻¹.", "The lowest optical vibration's kinetic energy is 84% K and 11% B, and the highest one's 91% H.", "The structure's symmetry forbids piezoelectricity."]}, "run_times": {"this_property": ["r²SCAN DFPT Γ-point phonons, permittivity and Born charges with their ground state (12 atoms, 64 k-points, further k-points of its own for the field's response): 12 s on 16 vCPUs (AMD EPYC)."]}}